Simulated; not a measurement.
{"formula": "BaF2", "space_group": "Pnma", "property": "point defect", "of": {"defect": "S on F's site", "site": ["F", "4c", 0.4699, 0.25, 0.8305]}, "method": {"name": "r²SCAN supercell at one k-point, searched from several starting structures in PBEsol, relaxed in VASP, given its energies by single points in our DFT code, corrected for its size, and set against HSE06's band edges", "program": "VASP 6.6.1 for the supercells' structures, with our DFT code for their energies, our DFT code for the band edges and the permittivity, and pydefect 0.10.1 for the correction", "known_error": "Twenty-four acceptors' levels were 0.26 eV from measured ones on average, and mostly too deep; formation energies were 0.5 eV off for Schottky and Frenkel pairs, nearly all in halides, and a like calculation of neutral oxygen vacancies was 0.8 eV off. All those tests but the oxygen vacancies' had VASP's energies for the supercells, and not our DFT code's. The cells weren't relaxed again in our DFT code, which would usually change the energies only slightly. A capture's relaxation and emission peak are more sensitive to that."}, "notes": ["The remaining notes are on the crystal's structure and ground state.", "A real form can lie above another if it is made at high pressure or temperature. DFT can also misrank two forms, as r²SCAN puts rutile above anatase, and hcp Co above bcc.", "The gap of a halide in r²SCAN is typically 25 to 35% too narrow, by our tests."], "caution": "Some of these results are doubtful; see the notes after them.", "structure": {"cell": {"a": 6.692, "b": 4.042, "c": 7.929}, "sites": [["Ba", "4c", 0.2492, 0.25, 0.1161], ["F", "4c", 0.3578, 0.25, 0.4308], ["F", "4c", 0.4699, 0.25, 0.8305]], "relaxed_in": "r²SCAN", "starting_structure": "a calculated one from the Materials Project"}, "values": {"host_band_gap_eV": 9.12, "stable_charges": [3, 2, 1, 0, -1], "further_charges_may_be_stable": true, "transition_levels": [{"charges": "+3/+2", "above_valence_band_eV": 2.48, "below_conduction_band_eV": 6.64}, {"charges": "+2/+1", "above_valence_band_eV": 2.57, "below_conduction_band_eV": 6.55}, {"charges": "+1/0", "above_valence_band_eV": 3.19, "below_conduction_band_eV": 5.92}, {"charges": "0/-1", "above_valence_band_eV": 4.29, "below_conduction_band_eV": 4.83}], "formation_energy_with_fermi_level_at_valence_band_top_eV": {"+3": null, "+2": -3.65, "+1": null, "0": 2.11, "-1": 6.4}, "formation_energy_with_fermi_level_in_mid_gap_eV": 1.84, "growth_for_these_energies": {"favours_the_defect": "most", "chemical_potentials_from_elements_at_0_K_eV": {"S": 0.0, "F": -3.66}, "in_equilibrium_with": ["solid BaSF"]}, "unpaired_electrons": {"+3": null, "+2": 1, "+1": null, "0": 1, "-1": 0}, "capture_of_a_carrier": {"charge_before": 0, "captures": "electron", "zero_phonon_line_eV": 4.83, "relaxation_energy_eV": 1.16, "mean_phonon_energy_meV": 32, "huang_rhys_factor": 36.0, "classical_barrier_to_nonradiative_capture_eV": 2.88, "emission_peak_if_radiative_eV": 3.66, "emission_width_at_300_K_eV": 0.61}}, "ground_state": {"method": "r²SCAN", "program": "our DFT code", "energy_above_hull_meV_per_atom": 20, "magnetic_order": "none"}, "notes_on_the_results": {"notes": ["Charges from +3 to −1 were calculated, in a supercell of 48 atoms whose images lie 10.4 Å apart. There, at one mean-value k-point, away from Γ, VASP relaxed 17 defect structures with PBEsol, and then, with r²SCAN, the best at each charge that the defect held. A relaxation stops, often at its first step in the second functional, once it is predicted to gain under 4 meV more in the first or 8 meV in the second, and that gain is counted. One that runs out of steps may have up to 50 meV left. The size correction (after Kumagai and Oba) uses a static permittivity of 10.1 to 11.3 by axis. Of two sites it is on the one that is lowest at a charge of −1, by 0.91 eV in PBEsol. Its other charges were started only there, and on another site its levels may differ.", "Aligned by the mean electrostatic potential, HSE06's valence-band top lies 1.03 eV below r²SCAN's, and its conduction-band bottom 0.34 eV above r²SCAN's, whose gap is 7.75 eV with the supercell's settings. Unless it is said below, a deep level stays put while those edges move, so its depth changes by that edge's shift.", "The formation energies and levels are from single points in our DFT code with r²SCAN, at the same k-point, on the structures that VASP relaxed: the perfect cell's and the defect's at charges of +3, +2, +1, 0 and −1. The elements' energies are our DFT code's too, as the chemical potentials are. The structures, the spins, the orbitals that decide which states count and the relaxation that follows a capture are VASP's. So are r²SCAN's own gap and band edges above, and the energy by which the perfect crystal traps a carrier, which therefore compares only roughly with the energies here.", "At a charge of −1, it has 5 Ba at 2.93 to 3.00 Å and 6 F at 3.16 to 3.36 Å, where F had 5 Ba at 2.70 to 3.02 Å and 6 F at 3.09 to 3.26 Å. At a charge of 0, with one unpaired electron and 81% of the atoms' spin on one S, it has 9 F at 2.97 to 3.58 Å and 5 Ba at 3.02 to 3.08 Å, where F had 5 Ba at 2.70 to 3.02 Å and 9 F at 3.09 to 3.58 Å. At a charge of +1, it has 5 F at 1.95 to 3.20 Å and 2 Ba at 3.06 Å, where F had 5 Ba at 2.70 to 3.02 Å and 6 F at 3.09 to 3.26 Å (of which 3 Ba are now 3.09 to 3.19 Å away and 1 F is now 3.47 Å away), and lies 0.3 Å off the site, and 2 F atoms have moved 1.0 to 1.2 Å towards the defect's site. At a charge of +2, with one unpaired electron and 72% of the atoms' spin on one S, it has 5 F at 1.86 to 2.97 Å and 2 Ba at 3.11 to 3.16 Å, where F had 5 Ba at 2.70 to 3.02 Å and 6 F at 3.09 to 3.26 Å (of which 3 Ba are now 3.23 to 3.33 Å away and 1 F is now 3.50 Å away), and lies 0.4 Å off the site, and one F atom has moved 1.5 Å towards the defect's site. At a charge of +3, it has 5 F at 1.86 to 2.90 Å and 2 Ba at 3.13 Å, where F had 5 Ba at 2.70 to 3.02 Å and 6 F at 3.09 to 3.26 Å (of which 3 Ba are now 3.26 to 3.57 Å away and 1 F is now 3.50 Å away), and lies 0.6 Å off the site, and 2 F atoms have moved 1.5 Å towards the defect's site.", "At a charge of 0 the defect can capture an electron from the conduction-band bottom, which frees 4.83 eV. The atoms then move, by 3.5 amu^½ Å in mass-weighted distance, and give 1.16 eV to phonons, so the emission peaks at 3.66 eV. Of that relaxation, 0.64 eV is the correction for the cell's size, mostly for the ions' polarisation beyond it. The motion and its forces are only those within the cell. By the forces that set off that motion, the phonons' mean energy is 32 meV, and so the Huang–Rhys factor is 36. That makes the band 0.46 eV wide at half its height in the cold, and 0.61 eV at 300 K. The two states' parabolas cross 2.9 eV up, which is the classical barrier to capture without light. Any error in HSE06's gap passes into these energies. Stiff modes rule the phonons' mean energy, so the Huang–Rhys factor is a lower bound. The electron is taken from its band's edge, though by this method it first traps itself in this crystal, by 0.57 eV, which would lower the zero-phonon line by as much. In our tests in GaN, this method's emission peaks were 0.15 to 0.9 eV too low.", "F₂ is taken as no richer than at 1000 K and 1 bar, and all else is at 0 K. With the Fermi level near enough to the valence-band top, or less than 2.72 eV below the conduction-band bottom, its energy is below zero, so it would form until it had pushed the Fermi level back.", "The size correction reaches 2.1 eV, so the energy at a charge of +3 is less sure. The charge +2 is stable by only 0.05 eV, which is within this method's error, so it may not be stable at all. No charge more positive than +3 was calculated, though it may reach one, so a level may be missing, and the formation energy too high. Only the nearest neighbours are listed, so longer bonds may be left out. HSE06 often makes so wide a gap too narrow, by a few tenths of an eV or, in the widest, by over 2 eV, so levels may lie further from one edge or both than is given, and one just inside the true gap may be missed. The edges' error also passes into the formation energies of charged states, and of those with a shallow or localised carrier.", "With two or more holes, this defect may have a lower structure than the search found, since the atoms around it can then bond or move in more ways than were tried. So the values that this is likeliest to change aren't given, and the others are for the structures that were found.", "The remaining notes are on the crystal's structure and ground state.", "The crystal lies 20 meV per atom above another structure of this formula, a measured one (COD 9009004) in space group Fm-3m."]}, "run_times": {"this_property": ["Our DFT code, r²SCAN single point (12 atoms, 54 k-points): 9 s on 4 vCPUs (AMD EPYC).", "Our DFT code, HSE06 single point (12 atoms, 45 k-points): 27 s on 16 vCPUs (AMD EPYC).", "Our DFT code, r²SCAN single point with band energies (12 atoms, 108 k-points, bands at 4 k-points): 12 s on 4 vCPUs (AMD EPYC).", "Our DFT code, r²SCAN DFPT Γ-point phonons, permittivity and Born charges with their ground state (12 atoms, 54 k-points, further k-points of its own for the field's response): 25 s on 16 vCPUs (AMD EPYC).", "pydefect, finite-size charge corrections, 20 runs: 2 to 4 s each on 4 vCPUs (AMD EPYC), summing to 63 s.", "Our DFT code, r²SCAN single point, 6 runs (48 atoms, 1 k-point): from 10 s (charged cell) to 29 s on 4 vCPUs (Intel Xeon), summing to 1.7 min.", "Its runs, timed or not, include those on the perfect crystal, and any on an element, but not those behind its hull of competing phases."]}}